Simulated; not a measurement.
{"formula": "K3TlAs2", "space_group": "Ibam", "property": "Bader charges", "method": {"name": "r²SCAN+rVV10, with Bader's analysis of the density", "program": "our DFT code", "known_error": "In our tests on over 100 crystals, our DFT code's and VASP's mean charges of an element differed by 0.01 e in the median, and by about 0.3 e at most, in perchlorates, where our DFT code's match a calculation with all the electrons."}, "notes": ["A Bader charge is not an oxidation state: in a salt it's usually smaller, and in an alloy it also counts how the atoms share the space.", "Our own script averages the atoms' charges, and gives any maximum of the density on a bond between two like atoms of a non-metal or metalloid to those atoms.", "The values leave out spin–orbit coupling.", "The remaining notes are on the crystal's structure and ground state.", "Without spin–orbit coupling, a narrow gap in r²SCAN+rVV10 of a compound of Sb, Te, Hg or Tl can be too wide as well as too narrow."], "structure": {"cell": {"a": 7.699, "b": 14.801, "c": 7.094}, "sites": [["K", "4a", 0, 0, 0.25], ["K", "8j", 0.2052, 0.3217, 0], ["Tl", "4b", 0.5, 0, 0.25], ["As", "8j", 0.1998, 0.6027, 0]], "relaxed_in": "r²SCAN+rVV10", "starting_structure": "a calculated one from the Alexandria database"}, "values": {"mean_charges_e": {"K": 0.75, "Tl": 0.24, "As": -1.25}, "mean_basin_volumes_Å3": {"K": 25.2, "Tl": 26.9, "As": 49.7}}, "ground_state": {"method": "r²SCAN+rVV10", "program": "our DFT code", "energy_above_hull_meV_per_atom": 28, "magnetic_order": "none"}, "run_times": {"this_property": ["Our DFT code, r²SCAN+rVV10 single point with Bader charges (12 atoms, 96 k-points): 52 s on 4 vCPUs (Intel Xeon)."]}}